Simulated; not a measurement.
{"formula": "CdCr2O4", "space_group": "Fd-3m", "property": "lattice thermal conductivity", "of": {"temperature_K": 600}, "method": {"name": "the phonons' Boltzmann equation with three-phonon, four-phonon and isotope scattering but none by spins, and wave-like tunnelling between branches, on forces from r²SCAN+U", "program": "The DFT code, phono3py 4.13 and FourPhonon 1.3, with our own scripts for the force constants", "known_error": "In our test of r²SCAN near 300 K on 44 crystals that are bonded in three dimensions, it lay typically 13% above single crystals' measured values and 50% above polycrystals', and one in ten was off by a factor of 2. None of those was a metal or a magnet, or held hydrogen."}, "notes": ["The conductivity is a mean over directions, for the perfect lattice as it is at 0 K, whether or not that survives to this temperature.", "The force constants were fitted to the forces in 44 randomly displaced supercells, with Born charges found by perturbation theory with PBEsol+U, on the crystal as relaxed in that, with a U of 2.8 eV on Cr.", "The forces are those of the ferromagnetic state that was calculated, at 0 K. Heat that the spins carry is left out, and so is their scattering of phonons. That scattering would lower the lattice's part, above all where the spins are disordered. In our test at 300 K, MnF₂, MnO and MnTe, and NiO and Fe₂O₃ with a U, came out at 0.7 to 1.4 times their measured conductivities, but Cr₂O₃ at 3.4 times.", "The strongest bonds set the cubic forces' share, which says little of a loosely held atom.", "The carriers' medians are weighted by the heat that each mode carries, and that of the free path needn't be the product of the other two. These medians follow whichever modes still carry the heat, so more scattering can raise them.", "Branches are counted from the lowest at each wavevector.", "The phonons' mesh has 729 wavevectors, and a listed mode's share of the heat is that of all its equivalent wavevectors together. The modes nearest Γ also stand for the longer waves that the mesh misses, so their shares, and those of the lowest frequencies, depend on the mesh.", "Tunnelling between branches is in the conductivity, and is left out of the shares of the heat and of the medians.", "The heat capacity and the diffusivity too are the vibrations' alone.", "Wavevectors q are in the reciprocal axes of the conventional cell.", "The remaining notes are on the crystal's structure and ground state.", "In our tests on oxides, the gap in r²SCAN with a U missed measured ones by 0.5 eV on average, and was about as often too wide as too narrow.", "r²SCAN+U can choose the wrong magnetic order, or give one to a crystal that really has none."], "structure": {"origin_choice": 2, "cell": {"a": 8.625}, "sites": [["Cd", "8a", 0.125, 0.125, 0.125], ["Cr", "16d", 0.5, 0.5, 0.5], ["O", "32e", 0.2685, 0.2685, 0.2685]], "relaxed_in": "r²SCAN+U (U = 1 eV on Cr)", "starting_structure": "a measured one from the Crystallography Open Database"}, "values": {"conductivity_W_per_m_K": 9.9, "isotopically_pure_conductivity_W_per_m_K": 10, "conductivity_in_100_nm_grains_W_per_m_K": 7.0, "frequency_below_which_heat_is_carried_in_100_nm_grains_cm-1": {"50%": 138, "90%": 313}, "percent_of_heat_by_the_lowest_three_branches_in_100_nm_grains": 48, "lattice_thermal_diffusivity_mm2_per_s": 3.0, "isochoric_heat_capacity_MJ_per_m3_K": 3.33, "heat_carriers": {"median_free_path_nm": 28, "median_speed_km_per_s": 3.0, "median_lifetime_ps": 8.8, "percent_of_heat_capacity_that_carries_half_the_heat": 1.4}, "frequency_below_which_heat_is_carried_cm-1": {"50%": 80, "90%": 283}, "percent_of_heat_by_frequency_cm-1": {"0 to 50": 21, "50 to 100": 40, "100 to 150": 3, "150 to 200": 7, "200 to 250": 12, "250 to 300": 9, "300 to 350": 4, "over 350": 4}, "percent_of_heat_by_branch": {"1": 20, "2": 22, "3": 20, "4": 1, "5": 1, "6": 1, "7 to 42": 36}, "modes_that_carry_the_most_heat": [{"branch": 3, "at": "q = (1/9, 1/9, 1/9)", "equivalent_wavevectors": 8, "frequency_cm-1": 52, "speed_km_per_s": 6.8, "lifetime_ps": 32, "percent_of_heat": 8.0}, {"branch": 3, "at": "q = (2/9, 0, 0)", "equivalent_wavevectors": 6, "frequency_cm-1": 54, "speed_km_per_s": 6.1, "lifetime_ps": 32, "percent_of_heat": 4.8}, {"branch": 2, "at": "q = (1/9, 1/9, 1/9)", "equivalent_wavevectors": 8, "frequency_cm-1": 22, "speed_km_per_s": 2.9, "lifetime_ps": 78, "percent_of_heat": 3.7}, {"branch": 1, "at": "q = (1/9, 1/9, 1/9)", "equivalent_wavevectors": 8, "frequency_cm-1": 22, "speed_km_per_s": 2.9, "lifetime_ps": 78, "percent_of_heat": 3.7}, {"branch": 1, "at": "q = (1/3, 1/9, 1/9)", "equivalent_wavevectors": 24, "frequency_cm-1": 45, "speed_km_per_s": 3.5, "lifetime_ps": 17, "percent_of_heat": 2.5}, {"branch": 3, "at": "q = (1/3, 1/9, 1/9)", "equivalent_wavevectors": 24, "frequency_cm-1": 90, "speed_km_per_s": 5.3, "lifetime_ps": 7.5, "percent_of_heat": 2.5}, {"branch": 2, "at": "q = (1/3, 1/3, 1/9)", "equivalent_wavevectors": 24, "frequency_cm-1": 64, "speed_km_per_s": 3.3, "lifetime_ps": 19, "percent_of_heat": 2.3}, {"branch": 3, "at": "q = (2/9, 2/9, 0)", "equivalent_wavevectors": 12, "frequency_cm-1": 80, "speed_km_per_s": 5.7, "lifetime_ps": 10, "percent_of_heat": 2.2}], "heat_capacity_weighted_anharmonic_linewidth_percent_of_frequency": 1.6, "cubic_forces_at_classical_thermal_displacements_percent_of_harmonic": 20, "four_phonon_percent_of_heat_carrying_phonons_scattering": 7, "tunnelling_percent_of_conductivity": 7}, "ground_state": {"method": "r²SCAN+U", "program": "dft", "energy_above_hull_meV_per_atom": 0, "magnetic_order": "ferromagnetic"}, "notes_on_the_results": {"notes": ["The conductivity would be 7% higher without four-phonon scattering, and unchanged in the relaxation-time approximation.", "Our own correction for the longest sound waves, which phono3py's mesh samples poorly, gives 11% of the conductivity.", "The grains' walls are taken to scatter every phonon. The conductivity in grains includes 0.67 W/(m K) of tunnelling, which was calculated again with the walls' scattering added to the modes' widths.", "Tunnelling isn't calculated again for the mean values without four-phonon scattering and with one isotope of each element, but is held at 0.72 W/(m K).", "By the fitted force constants, the lowest optical mode at Γ is 132 cm⁻¹, with 97% of its kinetic energy on Cd; and the lowest mode of the waves that double the cell, at L, is 78 cm⁻¹, moving the atoms mostly across the wavevector, with 50% of its kinetic energy on Cd, 31% on Cr and 20% on O. A mode can be low because its atoms are heavy, so these shares needn't show which atom is held most loosely.", "A separate calculation of its harmonic spectrum, by frozen waves, found no imaginary mode at its own wavevectors."]}, "run_times": {"this_property": ["Drawing of randomly displaced supercells: 1 s on 4 vCPUs (AMD EPYC).", "r²SCAN+U single point, 48 runs (spin-polarised): from 8 s (56 atoms, 4 k-points) to 28 s (70 atoms, 2×2×2 k-mesh) on 16 vCPUs (AMD EPYC), summing to 13 min.", "PBEsol+U single point, 2 runs (14 atoms, spin-polarised): 6 s (4×4×4 k-mesh) and 10 s (6×6×6 k-mesh) on 4 vCPUs (AMD EPYC).", "PBEsol+U relaxation (14 atoms, 4×4×4 k-mesh, spin-polarised, 5 steps): 12 s on 4 vCPUs (AMD EPYC).", "PBEsol+U single point with band energies, 3 runs (14 atoms, 6×6×6 k-mesh, spin-polarised): from 12 s (bands at 18 k-points) to 16 s (bands at 33 k-points) on 4 vCPUs (AMD EPYC), summing to 43 s.", "PBEsol+U DFPT permittivity and Born charges with their ground state (14 atoms, 5×5×5 k-mesh, further k-points of its own for the field's response, spin-polarised): 20 s on 16 vCPUs (AMD EPYC).", "phono3py and FourPhonon, phonon Boltzmann transport with three-phonon scattering and randomly sampled four-phonon processes, after a fit of force constants to given forces (14 atoms, 729 three-phonon q-points): 1.8 min on 16 vCPUs (AMD EPYC).", "Together these used 4.0 vCPU-hours."]}}